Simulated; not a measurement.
{"material": "amorphous Hf₀.₉Y₀.₁O₁.₉₅ on Ge", "family": "amorphous insulators on silicon, germanium and other cubic channels", "design": {"channel": "Ge", "host": "Hf", "guest": "Y", "share": 0.1, "nitrogen": 0}, "what": "one periodic stack of amorphous Hf₀.₉Y₀.₁O₁.₉₅ and Ge(001), with two interfaces", "formula": "Hf37Y4Ge88O96", "method": "A stack is periodic, with two abrupt interfaces on Ge(001), and has no native oxide, interlayer, hydrogen or fixed charge. The insulator has just enough extra anions to take the electrons of the faces' cut bonds. The insulator was melted and quenched between the faces by the learned potential PET-MAD, with every mass set to 25 u, under restraints that keep the channel whole, its back bonds free of anions, the anions apart and the film unpolarised. Then r²SCAN relaxed it for up to about eight steps at one k-point, with the channel's inner planes held, and lined up the two sides by the potentials at their atoms. The insulator's edges are medians over 6 cells of the glass alone, which PET-MAD quenched and r²SCAN relaxed. They are from PBE0 with 1/ε∞ of exact exchange, in one snapshot of PET-MAD's zero-point and 300 K vibrations. The channel's edges are HSE06's at r²SCAN's lattice, with the valence edge raised as spin–orbit coupling raises r²SCAN's. The code is our DFT code, but for the channel's lattice and spin–orbit shift and the glass's ε∞, which are VASP's.", "check_against_measurements": {"summary": "This method failed its check, against internal photoemission from one group on 12 channels and photoemission from seven groups on silicon. Between channels, a change in the insulator's conduction edge over the channel's valence edge was 0.68 eV off (root mean square), where 0.5 was allowed and predicting no change gives 0.70. A change of insulator was 0.69 eV off for electrons, against 0.64, and 0.87 for holes, against 0.92. Without silica, both were about twice as far off as predicting no change. Against internal photoemission, the conduction edges of insulators other than silica lay 0.5 eV too low on silicon, on average, and 0.5 eV too high on germanium. Barriers for holes were 0.7 eV too high on average, and Al₂O₃'s and HfO₂'s on silicon 0.9 to 2.3 eV too high. Nine of the alloy channels weren't compared, SiGe among them. The channel's gap, which the barrier for electrons subtracts, is unchecked, as are the density, the permittivity and the bonds.", "properties": {}}, "caveats": ["The potential feels no long-range field, and it sets where the ions near the interface end up, and so the interface's dipole. Melting eight pairs again in r²SCAN moved their mean barriers by up to 0.7 eV, and the standard errors leave that out.", "A stack has a gap if r²SCAN gives it over 0.3 eV at its one k-point. The others are averaged in, and the mean is unsound if they are the majority.", "By our own rule, a cell is partly crystallised if its cations' strongest Bragg peak is over half a perfect crystal's. Glassy ones have 0.15 to 0.4 of it, and some lie between.", "The hybrid's gaps of these glasses can miss those of real films by about 2 eV either way. Silica's is 9.9 eV against a measured 8.9 (Afanas'ev and Stesmans, 2000)."], "against_photoemission": "This very pair wasn't compared. In the check's HfO₂ on Ge, the insulator's conduction edge over the channel's valence edge is 0.52 eV above one group's measured value, and the barrier for holes is within 0.1 eV of what follows from that group's gap of the insulator. This design may miss by another amount.", "this_stack": {"electron_barrier_ev": 2.568, "hole_barrier_ev": 2.976, "r2scan_gap_at_one_k_point_ev": 0.864}, "mean_of_all_stacks": {"electron_barrier_ev": 2.631, "hole_barrier_ev": 2.916, "percent_with_a_gap": 80.0}, "partly_crystallised": false, "strongest_bragg_peak_of_the_cations": 0.253, "mean_atom_of_the_channel_faces": {"bonds_to_insulator_anions": 2.062, "bonds_to_insulator_cations": 0.0, "bonds_along_the_face": 0.0, "share_with_under_four_bonds": 0.0}, "largest_force_left_ev_angstrom": 0.146, "quench_ps": 13.8, "structure_from_learned_potential": {"lattice_angstrom": [[11.361, 0.0, 0.0], [0.0, 11.361, 0.0], [0.0, 0.0, 30.715]], "sites_fractional": [["Ge", 0.9868, 0.9681, 0.4732], ["Ge", 0.283, 0.2838, 0.4659], ["Ge", 0.052, 0.5195, 0.4635], ["Ge", 0.2543, 0.7427, 0.4601], ["Ge", 0.541, 0.0231, 0.4573], ["Ge", 0.7453, 0.2385, 0.4706], ["Ge", 0.4772, 0.5128, 0.4698], ["Ge", 0.7627, 0.7654, 0.4698], ["Ge", 0.1402, 0.3764, 0.4147], ["Ge", 0.3849, 0.1348, 0.4192], ["Ge", 0.1253, 0.878, 0.4198], ["Ge", 0.3829, 0.6304, 0.4122], ["Ge", 0.6294, 0.3876, 0.4261], ["Ge", 0.8849, 0.1222, 0.4237], ["Ge", 0.6445, 0.8752, 0.4142], ["Ge", 0.8853, 0.6262, 0.4246], ["Ge", 0.0025, 0.2501, 0.3734], ["Ge", 0.2533, 0.0054, 0.3735], ["Ge", 0.001, 0.7513, 0.3727], ["Ge", 0.2562, 0.5037, 0.3681], ["Ge", 0.5086, 0.26, 0.3729], ["Ge", 0.7624, 0.0078, 0.3705], ["Ge", 0.5082, 0.7574, 0.3695], ["Ge", 0.7555, 0.5045, 0.3754], ["Ge", 0.125, 0.125, 0.3236], ["Ge", 0.375, 0.375, 0.3236], ["Ge", 0.125, 0.625, 0.3236], ["Ge", 0.375, 0.875, 0.3236], ["Ge", 0.625, 0.125, 0.3236], ["Ge", 0.875, 0.375, 0.3236], ["Ge", 0.625, 0.625, 0.3236], ["Ge", 0.875, 0.875, 0.3236], ["Ge", 0.0, 0.0, 0.2774], ["Ge", 0.25, 0.25, 0.2774], ["Ge", 0.0, 0.5, 0.2774], ["Ge", 0.25, 0.75, 0.2774], ["Ge", 0.5, 0.0, 0.2774], ["Ge", 0.75, 0.25, 0.2774], ["Ge", 0.5, 0.5, 0.2774], ["Ge", 0.75, 0.75, 0.2774], ["Ge", 0.125, 0.375, 0.2312], ["Ge", 0.375, 0.125, 0.2312], ["Ge", 0.125, 0.875, 0.2312], ["Ge", 0.375, 0.625, 0.2312], ["Ge", 0.625, 0.375, 0.2312], ["Ge", 0.875, 0.125, 0.2312], ["Ge", 0.625, 0.875, 0.2312], ["Ge", 0.875, 0.625, 0.2312], ["Ge", 0.0, 0.25, 0.1849], ["Ge", 0.25, 0.0, 0.1849], ["Ge", 0.0, 0.75, 0.1849], ["Ge", 0.25, 0.5, 0.1849], ["Ge", 0.5, 0.25, 0.1849], ["Ge", 0.75, 0.0, 0.1849], ["Ge", 0.5, 0.75, 0.1849], ["Ge", 0.75, 0.5, 0.1849], ["Ge", 0.125, 0.125, 0.1387], ["Ge", 0.375, 0.375, 0.1387], ["Ge", 0.125, 0.625, 0.1387], ["Ge", 0.375, 0.875, 0.1387], ["Ge", 0.625, 0.125, 0.1387], ["Ge", 0.875, 0.375, 0.1387], ["Ge", 0.625, 0.625, 0.1387], ["Ge", 0.875, 0.875, 0.1387], ["Ge", 0.0001, 0.9978, 0.0889], ["Ge", 0.2534, 0.2511, 0.0933], ["Ge", 0.9965, 0.5051, 0.0926], ["Ge", 0.2456, 0.7559, 0.0878], ["Ge", 0.4998, 0.0023, 0.0886], ["Ge", 0.7439, 0.2544, 0.09], ["Ge", 0.4938, 0.5062, 0.0918], ["Ge", 0.7442, 0.7579, 0.0917], ["Ge", 0.1345, 0.3873, 0.0512], ["Ge", 0.3792, 0.1374, 0.0428], ["Ge", 0.1195, 0.8744, 0.035], ["Ge", 0.3718, 0.6287, 0.0423], ["Ge", 0.6149, 0.3834, 0.0442], ["Ge", 0.8702, 0.1282, 0.0445], ["Ge", 0.6266, 0.8814, 0.0402], ["Ge", 0.871, 0.6331, 0.0474], ["Ge", 0.0183, 0.252, 0.0077], ["Ge", 0.2257, 0.0445, 0.9976], ["Ge", 0.9593, 0.7606, 0.99], ["Ge", 0.2572, 0.4883, 0.9945], ["Ge", 0.4728, 0.2908, 0.9917], ["Ge", 0.7718, 0.9931, 0.9922], ["Ge", 0.52, 0.7325, 0.9952], ["Ge", 0.733, 0.5236, 0.0019], ["O", 0.0074, 0.0836, 0.8875], ["O", 0.6108, 0.6726, 0.7], ["O", 0.6539, 0.2505, 0.5895], ["O", 0.7142, 0.3807, 0.8232], ["Hf", 0.2991, 0.5147, 0.7544], ["O", 0.2119, 0.3995, 0.7978], ["Hf", 0.0073, 0.0056, 0.587], ["O", 0.8494, 0.5349, 0.8721], ["O", 0.965, 0.6585, 0.8121], ["O", 0.3235, 0.3447, 0.9799], ["Hf", 0.7172, 0.283, 0.6996], ["O", 0.1143, 0.8496, 0.7918], ["O", 0.3899, 0.3464, 0.6689], ["O", 0.3742, 0.746, 0.5874], ["Hf", 0.5987, 0.7026, 0.7711], ["Y", 0.2895, 0.5908, 0.5516], ["Hf", 0.2503, 0.4405, 0.6493], ["O", 0.4001, 0.8216, 0.671], ["Hf", 0.3638, 0.389, 0.9016], ["O", 0.4684, 0.9543, 0.584], ["O", 0.2252, 0.9335, 0.8629], ["O", 0.9882, 0.3238, 0.9564], ["Hf", 0.9102, 0.0764, 0.7059], ["O", 0.7991, 0.1668, 0.7471], ["O", 0.7969, 0.4631, 0.9534], ["Hf", 0.026, 0.708, 0.6295], ["O", 0.3865, 0.5095, 0.612], ["Hf", 0.5809, 0.7592, 0.884], ["O", 0.3305, 0.7345, 0.871], ["O", 0.1691, 0.6191, 0.4832], ["O", 0.1262, 0.5345, 0.9616], ["O", 0.6189, 0.5107, 0.5968], ["Hf", 0.8152, 0.0157, 0.8814], ["O", 0.1969, 0.4092, 0.5805], ["O", 0.9198, 0.3662, 0.6119], ["O", 0.3496, 0.5378, 0.9448], ["O", 0.6814, 0.7305, 0.5177], ["O", 0.2623, 0.1865, 0.7306], ["O", 0.6003, 0.5922, 0.8892], ["O", 0.0636, 0.6273, 0.8842], ["O", 0.0522, 0.9842, 0.5237], ["Hf", 0.0849, 0.2316, 0.9093], ["Hf", 0.7156, 0.19, 0.8086], ["O", 0.3616, 0.9506, 0.7928], ["O", 0.6433, 0.4325, 0.673], ["Hf", 0.8757, 0.7208, 0.8698], ["O", 0.6033, 0.7524, 0.5946], ["O", 0.1033, 0.632, 0.577], ["O", 0.3082, 0.0296, 0.9502], ["O", 0.0339, 0.1901, 0.5754], ["Hf", 0.7518, 0.5698, 0.6929], ["O", 0.6353, 0.6326, 0.9807], ["Hf", 0.2826, 0.7978, 0.8113], ["O", 0.3414, 0.7652, 0.7493], ["O", 0.567, 0.8709, 0.7516], ["O", 0.0272, 0.032, 0.6576], ["O", 0.5181, 0.9506, 0.5071], ["Hf", 0.8285, 0.5272, 0.7996], ["Y", 0.6686, 0.4223, 0.8944], ["O", 0.2043, 0.626, 0.7926], ["O", 0.2121, 0.0485, 0.606], ["O", 0.8137, 0.2668, 0.5202], ["O", 0.1678, 0.2678, 0.6453], ["Y", 0.5357, 0.1202, 0.559], ["Hf", 0.2273, 0.6411, 0.9138], ["Hf", 0.3334, 0.9131, 0.6197], ["Hf", 0.5338, 0.9841, 0.8137], ["Hf", 0.4448, 0.2254, 0.7174], ["O", 0.2517, 0.4988, 0.8712], ["O", 0.6077, 0.2863, 0.7525], ["O", 0.8642, 0.8756, 0.4865], ["Hf", 0.0983, 0.5127, 0.8309], ["O", 0.0322, 0.2047, 0.7139], ["O", 0.4039, 0.3669, 0.7566], ["O", 0.2384, 0.2111, 0.513], ["O", 0.0543, 0.7251, 0.7014], ["O", 0.0382, 0.3862, 0.8806], ["Hf", 0.0011, 0.3587, 0.6724], ["O", 0.8872, 0.8944, 0.9771], ["O", 0.7402, 0.6898, 0.8184], ["O", 0.937, 0.8882, 0.8532], ["O", 0.5537, 0.1584, 0.8248], ["O", 0.8423, 0.0555, 0.5816], ["O", 0.0914, 0.138, 0.8028], ["Hf", 0.3422, 0.8945, 0.9124], ["Hf", 0.1913, 0.0991, 0.6768], ["Hf", 0.0811, 0.9891, 0.8358], ["O", 0.6773, 0.5233, 0.7613], ["O", 0.0406, 0.4313, 0.5097], ["O", 0.4882, 0.7933, 0.9427], ["Hf", 0.7316, 0.6311, 0.5804], ["O", 0.4876, 0.3974, 0.8548], ["Y", 0.4887, 0.6593, 0.6419], ["O", 0.5228, 0.3254, 0.9379], ["O", 0.8717, 0.5651, 0.5521], ["O", 0.7183, 0.0042, 0.8245], ["O", 0.5726, 0.2204, 0.6692], ["Hf", 0.5275, 0.358, 0.622], ["O", 0.4109, 0.246, 0.5844], ["O", 0.4735, 0.6035, 0.5174], ["O", 0.2954, 0.5873, 0.691], ["O", 0.8315, 0.6393, 0.6384], ["O", 0.3702, 0.0547, 0.6699], ["O", 0.977, 0.4272, 0.7922], ["O", 0.5204, 0.7794, 0.8229], ["O", 0.3654, 0.4084, 0.4882], ["O", 0.921, 0.6824, 0.9405], ["Hf", 0.0128, 0.4779, 0.571], ["O", 0.6197, 0.1434, 0.4873], ["Hf", 0.4103, 0.9372, 0.7269], ["O", 0.25, 0.2566, 0.8969], ["Hf", 0.833, 0.226, 0.5834], ["O", 0.9581, 0.8394, 0.601], ["O", 0.8566, 0.4108, 0.7037], ["O", 0.2164, 0.9387, 0.7099], ["Hf", 0.2278, 0.763, 0.6984], ["O", 0.0669, 0.5088, 0.6451], ["O", 0.9067, 0.9235, 0.7385], ["O", 0.7426, 0.8283, 0.8919], ["O", 0.8325, 0.1887, 0.6608], ["O", 0.496, 0.0798, 0.7474], ["Hf", 0.9718, 0.7715, 0.7569], ["Hf", 0.966, 0.4978, 0.9266], ["O", 0.7451, 0.0501, 0.9403], ["Hf", 0.2083, 0.2272, 0.5764], ["O", 0.2374, 0.788, 0.9482], ["Hf", 0.136, 0.2719, 0.7646], ["O", 0.4898, 0.9399, 0.8766], ["O", 0.1159, 0.152, 0.976], ["O", 0.4617, 0.5759, 0.7779], ["O", 0.8524, 0.6446, 0.7404], ["O", 0.3292, 0.781, 0.5078], ["Hf", 0.5003, 0.7949, 0.5414], ["O", 0.1856, 0.7959, 0.6352], ["Hf", 0.5459, 0.4188, 0.7929], ["O", 0.1574, 0.4089, 0.7139], ["O", 0.8021, 0.1852, 0.8644]]}, "structure_after_r2scan": {"lattice_angstrom": [[11.361, 0.0, 0.0], [0.0, 11.361, 0.0], [0.0, 0.0, 30.715]], "sites_fractional": [["Ge", 0.9794, 0.9593, 0.4696], ["Ge", 0.276, 0.2718, 0.463], ["Ge", 0.0498, 0.5179, 0.4609], ["Ge", 0.2518, 0.7349, 0.4573], ["Ge", 0.5408, 0.0099, 0.4569], ["Ge", 0.7374, 0.2277, 0.4679], ["Ge", 0.4698, 0.4978, 0.4652], ["Ge", 0.7602, 0.7574, 0.4678], ["Ge", 0.1359, 0.3717, 0.4136], ["Ge", 0.3841, 0.1246, 0.4193], ["Ge", 0.1218, 0.8709, 0.4186], ["Ge", 0.3777, 0.6221, 0.4101], ["Ge", 0.627, 0.3786, 0.4248], ["Ge", 0.8804, 0.117, 0.4226], ["Ge", 0.6408, 0.8661, 0.4126], ["Ge", 0.8842, 0.6231, 0.4231], ["Ge", 0.9984, 0.2467, 0.372], ["Ge", 0.25, 0.0012, 0.3727], ["Ge", 0.9986, 0.7482, 0.3711], ["Ge", 0.2513, 0.4983, 0.3666], ["Ge", 0.5048, 0.2539, 0.3723], ["Ge", 0.7589, 0.0029, 0.3696], ["Ge", 0.503, 0.7519, 0.3682], ["Ge", 0.7527, 0.5009, 0.3743], ["Ge", 0.125, 0.125, 0.3236], ["Ge", 0.375, 0.375, 0.3236], ["Ge", 0.125, 0.625, 0.3236], ["Ge", 0.375, 0.875, 0.3236], ["Ge", 0.625, 0.125, 0.3236], ["Ge", 0.875, 0.375, 0.3236], ["Ge", 0.625, 0.625, 0.3236], ["Ge", 0.875, 0.875, 0.3236], ["Ge", 0.0, 0.0, 0.2774], ["Ge", 0.25, 0.25, 0.2774], ["Ge", 0.0, 0.5, 0.2774], ["Ge", 0.25, 0.75, 0.2774], ["Ge", 0.5, 0.0, 0.2774], ["Ge", 0.75, 0.25, 0.2774], ["Ge", 0.5, 0.5, 0.2774], ["Ge", 0.75, 0.75, 0.2774], ["Ge", 0.125, 0.375, 0.2312], ["Ge", 0.375, 0.125, 0.2312], ["Ge", 0.125, 0.875, 0.2312], ["Ge", 0.375, 0.625, 0.2312], ["Ge", 0.625, 0.375, 0.2312], ["Ge", 0.875, 0.125, 0.2312], ["Ge", 0.625, 0.875, 0.2312], ["Ge", 0.875, 0.625, 0.2312], ["Ge", 0.0, 0.25, 0.1849], ["Ge", 0.25, 0.0, 0.1849], ["Ge", 0.0, 0.75, 0.1849], ["Ge", 0.25, 0.5, 0.1849], ["Ge", 0.5, 0.25, 0.1849], ["Ge", 0.75, 0.0, 0.1849], ["Ge", 0.5, 0.75, 0.1849], ["Ge", 0.75, 0.5, 0.1849], ["Ge", 0.125, 0.125, 0.1387], ["Ge", 0.375, 0.375, 0.1387], ["Ge", 0.125, 0.625, 0.1387], ["Ge", 0.375, 0.875, 0.1387], ["Ge", 0.625, 0.125, 0.1387], ["Ge", 0.875, 0.375, 0.1387], ["Ge", 0.625, 0.625, 0.1387], ["Ge", 0.875, 0.875, 0.1387], ["Ge", 0.9972, 0.9971, 0.0893], ["Ge", 0.2534, 0.2499, 0.0937], ["Ge", 0.9951, 0.5038, 0.0943], ["Ge", 0.2453, 0.7565, 0.0887], ["Ge", 0.4991, 0.0002, 0.0897], ["Ge", 0.7447, 0.252, 0.091], ["Ge", 0.4916, 0.508, 0.0921], ["Ge", 0.7422, 0.7564, 0.0917], ["Ge", 0.1271, 0.3823, 0.0528], ["Ge", 0.3774, 0.1314, 0.0435], ["Ge", 0.1165, 0.8725, 0.0363], ["Ge", 0.366, 0.6282, 0.042], ["Ge", 0.6127, 0.3794, 0.0467], ["Ge", 0.862, 0.1202, 0.0438], ["Ge", 0.6158, 0.8724, 0.0401], ["Ge", 0.8658, 0.6248, 0.0486], ["Ge", 0.0129, 0.244, 0.0115], ["Ge", 0.2272, 0.0356, 0.9985], ["Ge", 0.954, 0.7566, 0.9949], ["Ge", 0.2463, 0.4866, 0.9983], ["Ge", 0.4693, 0.2904, 0.9954], ["Ge", 0.7579, 0.9806, 0.9931], ["Ge", 0.5112, 0.7259, 0.9915], ["Ge", 0.7232, 0.5194, 0.0035], ["O", 0.0549, 0.0916, 0.8873], ["O", 0.5812, 0.6392, 0.6969], ["O", 0.6454, 0.2275, 0.5851], ["O", 0.6954, 0.3527, 0.8231], ["Hf", 0.2641, 0.4741, 0.7519], ["O", 0.1758, 0.3618, 0.7974], ["Hf", 0.9882, 0.977, 0.5827], ["O", 0.8119, 0.5376, 0.8765], ["O", 0.8902, 0.69, 0.8155], ["O", 0.3219, 0.3454, 0.9925], ["Hf", 0.7072, 0.2604, 0.6955], ["O", 0.0854, 0.8241, 0.7948], ["O", 0.3821, 0.3145, 0.666], ["O", 0.3625, 0.7082, 0.5802], ["Hf", 0.5406, 0.6635, 0.7651], ["Y", 0.2875, 0.5456, 0.5473], ["Hf", 0.2389, 0.4033, 0.6458], ["O", 0.3766, 0.7808, 0.6654], ["Hf", 0.3694, 0.4051, 0.9017], ["O", 0.4485, 0.9192, 0.5783], ["O", 0.2178, 0.9187, 0.8589], ["O", 0.9792, 0.3144, 0.9608], ["Hf", 0.9015, 0.0521, 0.7045], ["O", 0.7896, 0.1479, 0.7449], ["O", 0.7834, 0.4523, 0.9556], ["Hf", 0.9995, 0.6708, 0.6209], ["O", 0.3802, 0.4712, 0.6086], ["Hf", 0.5436, 0.718, 0.8712], ["O", 0.2993, 0.721, 0.873], ["O", 0.1688, 0.6118, 0.4828], ["O", 0.1067, 0.523, 0.9639], ["O", 0.6148, 0.4849, 0.591], ["Hf", 0.7614, 0.9748, 0.8793], ["O", 0.1903, 0.3716, 0.5764], ["O", 0.9063, 0.3409, 0.6085], ["O", 0.3267, 0.5378, 0.9487], ["O", 0.6844, 0.7067, 0.5154], ["O", 0.2673, 0.1273, 0.7207], ["O", 0.5295, 0.5584, 0.8955], ["O", 0.0403, 0.6097, 0.8817], ["O", 0.0462, 0.9658, 0.5203], ["Hf", 0.1006, 0.2309, 0.9162], ["Hf", 0.7101, 0.1678, 0.8063], ["O", 0.3361, 0.9288, 0.7858], ["O", 0.6296, 0.406, 0.6683], ["Hf", 0.8712, 0.7135, 0.8791], ["O", 0.5931, 0.7266, 0.5924], ["O", 0.1167, 0.5905, 0.5776], ["O", 0.2998, 0.0154, 0.9493], ["O", 0.0197, 0.1666, 0.5712], ["Hf", 0.7312, 0.5461, 0.6943], ["O", 0.6299, 0.6276, 0.9801], ["Hf", 0.2651, 0.7748, 0.8089], ["O", 0.3182, 0.7345, 0.7444], ["O", 0.5372, 0.8383, 0.7526], ["O", 0.0046, 0.0013, 0.6527], ["O", 0.5379, 0.9317, 0.5066], ["Hf", 0.7886, 0.5311, 0.8022], ["Y", 0.6518, 0.4173, 0.8945], ["O", 0.1761, 0.5941, 0.7889], ["O", 0.1885, 0.0098, 0.599], ["O", 0.8079, 0.2595, 0.5171], ["O", 0.1607, 0.2293, 0.6406], ["Y", 0.5322, 0.0853, 0.5591], ["Hf", 0.2002, 0.6316, 0.9154], ["Hf", 0.3113, 0.8697, 0.6125], ["Hf", 0.509, 0.9723, 0.804], ["Hf", 0.4386, 0.1947, 0.712], ["O", 0.2418, 0.4936, 0.8712], ["O", 0.589, 0.2603, 0.7451], ["O", 0.8513, 0.8759, 0.4838], ["Hf", 0.0855, 0.4808, 0.8326], ["O", 0.0339, 0.1665, 0.7122], ["O", 0.3645, 0.3079, 0.7586], ["O", 0.222, 0.1957, 0.508], ["O", 0.0292, 0.6926, 0.6988], ["O", 0.0252, 0.3736, 0.8846], ["Hf", 0.984, 0.3214, 0.67], ["O", 0.8742, 0.8826, 0.9787], ["O", 0.6471, 0.6495, 0.8191], ["O", 0.9179, 0.893, 0.8687], ["O", 0.5389, 0.1469, 0.8157], ["O", 0.8244, 0.0326, 0.5776], ["O", 0.0851, 0.1005, 0.795], ["Hf", 0.3279, 0.8784, 0.9103], ["Hf", 0.175, 0.056, 0.6687], ["Hf", 0.0666, 0.9761, 0.8388], ["O", 0.6506, 0.4911, 0.7587], ["O", 0.0191, 0.4298, 0.506], ["O", 0.4741, 0.7802, 0.9389], ["Hf", 0.7229, 0.6125, 0.5796], ["O", 0.4767, 0.3707, 0.8524], ["Y", 0.4747, 0.6286, 0.6367], ["O", 0.5161, 0.3283, 0.9418], ["O", 0.8964, 0.5725, 0.5696], ["O", 0.6872, 0.9769, 0.8184], ["O", 0.5682, 0.1895, 0.6636], ["Hf", 0.5202, 0.3306, 0.6178], ["O", 0.4, 0.2093, 0.581], ["O", 0.4679, 0.5881, 0.5127], ["O", 0.2712, 0.5481, 0.6884], ["O", 0.8026, 0.6248, 0.6415], ["O", 0.3493, 0.0029, 0.6591], ["O", 0.9413, 0.4518, 0.7987], ["O", 0.4413, 0.7188, 0.8159], ["O", 0.3561, 0.3976, 0.4869], ["O", 0.923, 0.6731, 0.9456], ["Hf", 0.0159, 0.4424, 0.5699], ["O", 0.615, 0.1327, 0.4858], ["Hf", 0.3829, 0.9042, 0.7205], ["O", 0.2628, 0.2695, 0.9058], ["Hf", 0.8241, 0.2042, 0.5783], ["O", 0.9435, 0.8095, 0.5934], ["O", 0.8447, 0.3885, 0.7003], ["O", 0.1928, 0.9012, 0.7053], ["Hf", 0.2021, 0.7233, 0.6928], ["O", 0.0576, 0.4669, 0.6433], ["O", 0.889, 0.9008, 0.7359], ["O", 0.7113, 0.7908, 0.8868], ["O", 0.835, 0.1737, 0.6595], ["O", 0.486, 0.0426, 0.7381], ["Hf", 0.9521, 0.7524, 0.7558], ["Hf", 0.9522, 0.4826, 0.9306], ["O", 0.7152, 0.0226, 0.9406], ["Hf", 0.198, 0.1892, 0.5718], ["O", 0.2156, 0.7819, 0.9476], ["Hf", 0.161, 0.2195, 0.7586], ["O", 0.4758, 0.9022, 0.8661], ["O", 0.1186, 0.1489, 0.9813], ["O", 0.4275, 0.519, 0.7703], ["O", 0.8225, 0.627, 0.7424], ["O", 0.3405, 0.7905, 0.4986], ["Hf", 0.4931, 0.7726, 0.5367], ["O", 0.1622, 0.7618, 0.6305], ["Hf", 0.5219, 0.3742, 0.7901], ["O", 0.1493, 0.3624, 0.7118], ["O", 0.7989, 0.1379, 0.8598]]}, "definitions": "The barrier for holes is the channel's valence edge less the insulator's, and that for electrons is the insulator's conduction edge less the channel's. By our own rule, the glass's valence edge passes over one filled level for every 20 anions, which in oxides usually puts it 0.2 to 0.7 eV under the highest, and with nitrogen can put it further. Its conduction edge passes over up to as many empty levels that are spread over fewer than ten atoms.", "run_times": ["r²SCAN and HSE06 on the channel's crystal in our DFT code (8 atoms): 44 s on 16 vCPUs (Intel Xeon).", "melt, quench and vibrations of the glass with PET-MAD, 6 runs (106 atoms): 2,317 to 2,906 s each on 4 vCPUs (AMD EPYC).", "r²SCAN relaxation of the glass in our DFT code, 6 runs (106 atoms): 122 to 735 s each on 16 vCPUs (AMD EPYC, Intel Xeon).", "levels of the glass in our DFT code, once with HSE06 and twice with dielectric-dependent PBE0, 6 runs (106 atoms): 489 to 1,132 s each on 16 vCPUs (AMD EPYC, Intel Xeon).", "melt and quench of the insulator on the channel with PET-MAD, 10 runs (225 atoms): 771 to 1,167 s each on 16 vCPUs (AMD EPYC, Intel Xeon).", "r²SCAN relaxation of the stack in our DFT code, 10 runs (225 atoms): 442 to 1,958 s each on 16 vCPUs (AMD EPYC, Intel Xeon)."]}